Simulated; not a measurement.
{"formula": "Ni2Si", "space_group": "Pnma", "property": "relaxed structure and ground state", "method": {"name": "optB86b-vdW", "program": "VASP 6.6.1", "in_general": "The crystal is relaxed with density functional theory in VASP, a plane-wave PAW code, using optB86b-vdW, a nonlocal van der Waals functional, with spin. DFT starts from a learned potential's guess (PET-MAD or PET-OMat) where that lies near the starting structure, and from the starting structure too where the guess goes far. A few collinear magnetic orders are tried wherever a moment survives, and the relaxation keeps the starting symmetry unless such an order lowers it. All this is at 0 K, for perfectly ordered crystals, without zero-point energy, spin–orbit coupling or a Hubbard U. VASP gives the energies, forces and stresses, and our own optimiser moves the atoms and the cell, with the stress corrected for the finite cutoff."}, "values": {"volume_Å3_per_atom": 10.88, "density_g_per_cm3": 7.4, "formation_energy_eV_per_atom": -0.541, "band_gap_eV": 0.0, "magnetic_order": "none"}, "structure": {"cell": {"a": 4.993, "b": 3.719, "c": 7.034}, "sites": [["Ni", "4c", 0.0408, 0.25, 0.2047], ["Ni", "4c", 0.1696, 0.25, 0.5606], ["Si", "4c", 0.2123, 0.25, 0.8862]], "relaxed_in": "optB86b-vdW", "starting_structure": "a measured one from the Crystallography Open Database", "before_relaxation": {"space_group": "Pnma", "cell": {"a": 4.99, "b": 3.72, "c": 7.06}, "sites": [["Ni", "4c", 0.042, 0.25, 0.203], ["Ni", "4c", 0.175, 0.25, 0.563], ["Si", "4c", 0.237, 0.25, 0.886]]}}, "measured": ["Measured at an unlisted temperature: a = 4.990 Å, b = 3.720 Å and c = 7.060 Å (Toman, Acta Crystallographica 5, 329, 1952; COD 2310985). The relaxed volume is 0.3% smaller. In the measured cell, the relaxed fractional coordinates put every atom within 0.13 Å of its measured place."], "notes_on_the_results": {"notes": ["Relaxed Ni₂Si: space group Pnma, 12 atoms in the primitive cell, 10.88 Å³ per atom, 7.40 g/cm³", "Neighbours: Ni1 has 5 Si (2 at 2.34, 1 at 2.40 and 2 at 2.57 Å) and 8 Ni at 2.56 to 2.70 Å. Ni2 has 5 Si (3 at 2.30, 1 at 2.31 and 1 at 2.74 Å) and 8 Ni at 2.56 to 2.70 Å. Si has 10 Ni at 2.30 to 2.74 Å. The shortest Si–Si distance is 3.15 Å.", "Formation energy: −0.541 eV per atom, from ferromagnetic fcc Ni (space group Fm-3m) and Si (space group Fd-3m).", "Magnetism: no moments. No lower state came from starting with parallel spins.", "Band gap (optB86b-vdW): none, so it is a metal. The density of states at the Fermi level, averaged over about 0.1 eV, is 0.49 per eV per atom."]}, "run_times": {"this_calculation": ["VASP, optB86b-vdW single point, 5 runs (12 atoms): from 81 s (36 k-points, spin-polarised, light settings) to 4.9 min (180 k-points, spin-polarised, light settings) on 16 vCPUs, summing to 13 min.", "The learned potential PET-OMat, finite-difference Hessian to precondition DFT's relaxation, 2 runs (12 atoms): 11 to 14 s each on 4 vCPUs (AMD EPYC).", "VASP, optB86b-vdW relaxation, 2 runs (12 atoms, 3 steps): 5.6 min (144 k-points) and 10 min (360 k-points) on 16 vCPUs (AMD EPYC).", "VASP, optB86b-vdW single point with band energies (12 atoms, 336 k-points, bands at 180 k-points): 6.8 min on 16 vCPUs (AMD EPYC).", "Together these used 9.6 vCPU-hours."]}}